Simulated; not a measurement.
{"formula": "Na2Ti3O7", "space_group": "P2_1/m", "property": "orbital make-up of the electronic states", "method": {"name": "r²SCAN, with Löwdin's projections of the states", "program": "our DFT code", "known_error": "In our tests on 61 crystals, our DFT code and VASP agreed within 0.05 eV on a centre and 1 point on a share nine times in ten, but another choice of orbitals often changes a share by 10 to 60% of itself, and typically moves a centre by 0.1 eV, or by 0.3 for an early metal's d and 0.7 for a metal's p."}, "notes": ["Our DFT code projects the states on free atoms' orbitals, made orthogonal by Löwdin's method, and our own script averages over energy, so counts and shares are approximate.", "A shell's centre is the mean energy of the middle 80% of its filled states, over all its element's atoms, and its marks are the means around their 10% and 90% points. Its count includes its share of the bonds, so a formally empty shell has one too.", "What a shell has below the lowest energy that is counted, as in the 2s bands of N, O and F, is left out, so its count can be short.", "Energies are from the valence-band top, and states are counted down to −12 eV. A shell may have gaps between its marks, so its centre is a mean and needn't be a level. Weight in a distant band can pull a mark far out, and the centre too.", "The shares of the highest filled and the lowest empty state are means over any states that are degenerate with them. Those within 0.3 eV can differ, since a flatter band nearby can outweigh that state.", "The rest of the states lies in shells that aren't named, such as most elements' outer s, or in no orbital, as between the atoms. Most metals' empty p shells aren't projected on, so their neighbours' counts and shares take in part of that weight.", "The remaining notes are on the crystal's structure and ground state.", "In a wide-gap oxide of Ti, V, Nb, Ta, Mo or W, the gap in r²SCAN is typically 0 to 15% below the measured edge of absorption, by our tests."], "values": {"filled_shells": {"Ti 3d": {"electrons_per_atom": 2.0, "centre_eV": -2.66, "lower_mark_eV": -4.0, "upper_mark_eV": -0.9}, "O 2p": {"electrons_per_atom": 4.9, "centre_eV": -1.84, "lower_mark_eV": -3.8, "upper_mark_eV": -0.3}}, "shares_within_0.3_eV_of_the_valence_band_top_percent": {"O 2p": 94, "Ti 3d": 4, "the rest": 2}, "shares_within_0.3_eV_of_the_conduction_band_bottom_percent": {"Ti 3d": 92, "O 2p": 6, "the rest": 1}, "shares_of_the_highest_filled_state_percent": {"O 2p": 96, "Ti 3d": 2, "the rest": 2}, "shares_of_the_lowest_empty_state_percent": {"Ti 3d": 92, "O 2p": 8, "the rest": 1}}, "structure": {"cell": {"a": 8.553, "b": 3.785, "c": 9.135, "beta": 101.77}, "sites": [["Na", "2e", -0.001, 0.25, 0.1583], ["Na", "2e", 0.1818, 0.25, 0.5872], ["Ti", "2e", 0.5309, 0.25, 0.28], ["Ti", "2e", 0.6474, 0.25, 0.9851], ["Ti", "2e", 0.7496, 0.25, 0.676], ["O", "2e", 0.3034, 0.25, 0.3169], ["O", "2e", 0.415, 0.25, 0.0436], ["O", "2e", 0.5152, 0.25, 0.7534], ["O", "2e", 0.6497, 0.25, 0.4625], ["O", "2e", 0.7188, 0.25, 0.1878], ["O", "2e", 0.8255, 0.25, 0.909], ["O", "2e", 0.9446, 0.25, 0.6536]], "relaxed_in": "r²SCAN", "starting_structure": "a measured one from the Crystallography Open Database"}, "ground_state": {"method": "r²SCAN", "program": "our DFT code", "energy_above_hull_meV_per_atom": 8, "magnetic_order": "none"}, "run_times": {"this_property": ["Our DFT code, r²SCAN single point with density of states (24 atoms, 63 k-points, 735-point k-mesh for the density of states): 44 s on 16 vCPUs (AMD EPYC)."]}}